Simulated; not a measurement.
{"formula": "NaAgF6", "space_group": "R-3", "property": "effective masses", "method": {"name": "r²SCAN without spin–orbit coupling or phonons, as the bare bands' conductivity masses, averaged over each edge's carriers at 300 K", "program": "The DFT code and BoltzTraP2 26.3.1"}, "notes": ["A carrier's mass is the harmonic mean over directions.", "The distance to the next band is the least at one k-point, among the states within 0.1 eV of the edge.", "Coordinates of k are in the reciprocal axes of the conventional cell.", "The remaining notes are on the crystal's structure and ground state.", "In our tests on oxides and fluorides of Cu or Ag that is beyond divalent, the gap in r²SCAN was typically 45 to 65% narrower than HSE06's, which may itself be too wide."], "caution": "Some of these results are doubtful; see the notes after them.", "values": {"electron_mass_mₑ": 22, "electron_masses_by_direction_mₑ": {"in the ab plane": 18, "along c": 33}, "electron_density_of_states_mass_mₑ": 37, "effective_density_of_conduction_states_at_300_K_per_cm3": 5.6e+21, "conduction_bottom_at": "near k = (0.28, 0.2, 0.86)", "distance_to_the_next_conduction_band_eV": 0.01, "hole_mass_mₑ": 4.6, "hole_masses_by_direction_mₑ": {"in the ab plane": 5.2, "along c": 3.8}, "hole_density_of_states_mass_mₑ": 16, "effective_density_of_valence_states_at_300_K_per_cm3": 1.6e+21, "valence_top_at": "zone-boundary point k = (0.5, 0, 0.5)", "distance_to_the_next_valence_band_eV": 0.02}, "structure": {"cell": {"a": 5.122, "c": 14.635}, "sites": [["Na", "3a", 0, 0, 0], ["Ag", "3b", 0, 0, 0.5], ["F", "18f", 0.0231, 0.3787, 0.0913]], "relaxed_in": "r²SCAN", "starting_structure": "a calculated one from the Alexandria database"}, "ground_state": {"method": "r²SCAN", "program": "dft", "energy_above_hull_meV_per_atom": 0, "magnetic_order": "none"}, "notes_on_the_results": {"notes": ["The conduction band comes within 0.02 eV of its bottom at the zone-boundary point k = (0.5, 0, 0.5) too.", "The gap of these bands, 2.08 eV, is well under HSE06's with spin–orbit coupling, 3.68, so their edges may be other states than the real ones, or have other shapes."], "on_the_method": {"known_error": "We have no test on bands as narrow as its electrons' and holes', whose masses depend strongly on the functional, and whose real carriers often hop as small polarons."}}, "run_times": {"this_property": ["r²SCAN single point with band energies, 2 runs (8 atoms, 98 k-points): 4 s (bands at 1 k-point) and 13 s (bands at 78 k-points) on 4 vCPUs.", "r²SCAN single point with band energies, 4 runs (8 atoms, 98 k-points): from 8 s (bands at 281 k-points) to 11 s (bands at 320 k-points) on 16 vCPUs (Intel Xeon), summing to 36 s.", "BoltzTraP2, band interpolation and Boltzmann transport (8 atoms, 7 bands, 610 irreducible k-points): 12 s on 4 vCPUs (AMD EPYC).", "Together these used 12 vCPU-minutes."]}}